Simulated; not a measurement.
{"formula": "CaSnS2", "space_group": "P2_1/c", "property": "spin–orbit splittings at the band edges", "method": {"name": "r²SCAN with spin–orbit coupling", "program": "dft", "known_error": "In our tests on 11 semiconductors with no atom heavier than tellurium, r²SCAN's split-off energies were typically 5% under the measured ones (in Carrier and Wei, arXiv:cond-mat/0403409), while its gaps are usually too narrow, and its spin splittings have had only one test against measurement (Sakano et al., arXiv:1205.3005)."}, "notes": ["The bands, and so the gap, were made self-consistent with spin–orbit coupling, with no atom moved.", "The crystal has an inversion, which with time reversal keeps every level twofold, so no band's spins are split.", "Coordinates of k are in the reciprocal axes of the conventional cell."], "structure": {"cell": {"a": 5.816, "b": 11.506, "c": 5.811, "beta": 93.58}, "sites": [["Ca", "4e", 0.0191, 0.1267, 0.2676], ["Sn", "4e", 0.5068, 0.1244, 0.7915], ["S", "4e", 0.0538, 0.1234, 0.7664], ["S", "4e", 0.4802, 0.6474, 0.1575]], "relaxed_in": "r²SCAN", "starting_structure": "a calculated one from the Open Quantum Materials Database"}, "values": {"r²SCAN_gap_without_the_coupling_eV": 1.09, "r²SCAN_gap_with_the_coupling_eV": 1.07, "valence_top_at": "near k = (0.48, 0, −0.36)", "conduction_bottom_at": "near k = (0.5, 0, −0.08)", "valence_spin_splitting_meV": 0, "valence_spin_splitting_coefficient_α_eV_Å": 0, "conduction_spin_splitting_meV": 0, "conduction_spin_splitting_coefficient_α_eV_Å": 0}, "ground_state": {"method": "r²SCAN", "program": "dft", "energy_above_hull_meV_per_atom": 41, "magnetic_order": "none"}, "notes_on_the_results": {"notes": ["Without the coupling, neither edge is a threefold level that lies clear of the other bands, so no split-off energy is given.", "The remaining notes are on the crystal's structure and ground state.", "At its size, the gap in r²SCAN is typically 20 to 40% too narrow, by our tests, and can be under half the real one."]}, "run_times": {"this_property": ["r²SCAN+SOC single point with band energies (16 atoms, 24 k-points, with a search for the band edges over many further k-points): 18 s on 16 vCPUs (Intel Xeon)."]}}